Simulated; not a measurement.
{"formula": "C16H16N6", "space_group": "P2_1/c", "property": "effective masses", "method": {"name": "r²SCAN+rVV10 without spin–orbit coupling or phonons, as the bare bands' conductivity masses, averaged over each edge's carriers at 300 K", "program": "The DFT code and BoltzTraP2 26.3.1"}, "notes": ["A carrier's mass is the harmonic mean over directions.", "The distance to the next band is the least at one k-point, among the states within 0.1 eV of the edge.", "Values are capped at 50 mₑ. A heavier mass is only rough, and the interpolation's noise can make it far too light.", "Coordinates of k are in the reciprocal axes of the conventional cell."], "caution": "Some of these results are doubtful; see the notes after them.", "values": {"electron_mass_mₑ": 2.8, "electron_masses_by_direction_mₑ": {"along b": 1.1, "along c": 6.8, "normal to the bc plane": "over 50"}, "electron_density_of_states_mass_mₑ": 4.2, "effective_density_of_conduction_states_at_300_K_per_cm3": 2.1e+20, "conduction_bottom_at": "zone-boundary point k = (0.5, 0, 0)", "distance_to_the_next_conduction_band_eV": 0.0, "hole_mass_mₑ": 4.0, "hole_masses_by_direction_mₑ": {"along b": 1.4, "at 3° from a": "over 50", "at 3° from the normal to the ab plane": "over 50"}, "hole_density_of_states_mass_mₑ": 7.4, "effective_density_of_valence_states_at_300_K_per_cm3": 5e+20, "valence_top_at": "zone-boundary point k = (0.5, 0.5, −0.5)", "distance_to_the_next_valence_band_eV": 0.0}, "structure": {"cell": {"a": 10.312, "b": 4.114, "c": 15.417, "beta": 96.97}, "sites": [["C", "4e", 0.0496, 0.0906, 0.3453], ["C", "4e", 0.0499, 0.6007, 0.0194], ["C", "4e", 0.0529, 0.7026, 0.1068], ["C", "4e", 0.1474, 0.6034, 0.8833], ["C", "4e", 0.1514, 0.7064, 0.9726], ["C", "4e", 0.2393, 0.5116, 0.5931], ["C", "4e", 0.3358, 0.2071, 0.7207], ["C", "4e", 0.4442, 0.2153, 0.5864], ["H", "4e", 0.047, 0.1606, 0.2773], ["H", "4e", 0.2234, 0.6885, 0.846], ["H", "4e", 0.2374, 0.1677, 0.737], ["H", "4e", 0.3832, 0.1104, 0.2659], ["H", "4e", 0.4202, 0.2494, 0.5165], ["H", "4e", 0.3903, -0.02, 0.7301], ["H", "4e", 0.4679, -0.0401, 0.5994], ["H", "4e", 0.4691, 0.6376, 0.3916], ["N", "4e", 0.1479, 0.604, 0.644], ["N", "4e", 0.2466, 0.6011, 0.5096], ["N", "4e", 0.3329, 0.197, 0.1302]], "relaxed_in": "r²SCAN+rVV10", "starting_structure": "a measured one from the Crystallography Open Database"}, "ground_state": {"method": "r²SCAN+rVV10", "program": "dft", "energy_above_hull_meV_per_atom": 168, "magnetic_order": "none"}, "notes_on_the_results": {"notes": ["Electrons, whose edge lies at the zone-boundary point k = (0.5, 0, 0): 1.07 mₑ along b, 6.78 along c and 500 normal to the bc plane, with a harmonic mean of 2.76. Their density-of-states mass, with all bands and valleys, is 4.19 mₑ. At the edge's own wavevector, the next band lies 0.07 eV higher. Among the states within 0.1 eV of the edge, that vertical distance falls to zero.", "Holes, whose edge lies at the zone-boundary point k = (0.5, 0.5, −0.5): 1.37 mₑ along b, 63 at 3° from a and 930 at 3° from the normal to the ab plane, with a harmonic mean of 4.03. Their density-of-states mass, with all bands and valleys, is 7.36 mₑ. Two bands meet at the edge, to within 5 meV.", "The remaining notes are on the crystal's structure and ground state.", "In our tests on crystals of molecules, so narrow a gap in r²SCAN+rVV10 was typically 25 to 40% narrower than HSE06's, which may itself be too narrow."], "on_the_method": {"known_error": "We have no test on crystals of molecules or on bands as narrow as its holes', whose masses depend strongly on the functional, and whose real carriers often hop as small polarons."}}, "run_times": {"this_property": ["r²SCAN+rVV10 single point with band energies, 6 runs (76 atoms, 36 k-points): from 9 s (bands at 28 k-points) to 2.8 min (bands at 320 k-points) on 16 vCPUs, summing to 6.6 min.", "BoltzTraP2, band interpolation and Boltzmann transport (76 atoms, 4 bands, 405 irreducible k-points): 2 s on 4 vCPUs (AMD EPYC).", "Together these used 1.8 vCPU-hours."]}}